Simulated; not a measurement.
{"formula": "ZrNI", "space_group": "Pmmn", "property": "shifts of the vibrations at Γ with pressure", "method": {"name": "harmonic modes at Γ, from force constants by displacements in r²SCAN+rVV10, in cells with 2% less and more volume, with the shape and atoms relaxed", "program": "The DFT code, with our own scripts for the modes and their slopes", "known_error": "In our tests on 14 insulators without moments, half of 62 measured slopes, all under 10 cm⁻¹ per GPa, were met within 0.4, and nine in ten within 1.1."}, "notes": ["A Grüneisen parameter is −d ln ν/d ln V, and a slope is that times the frequency over the bulk modulus, both at zero pressure and 0 K.", "Under 50 cm⁻¹ neither a Grüneisen parameter nor a slope counts as a value, since a small error in the forces can change them much.", "In our tests, two codes' Grüneisen parameters differed by up to 0.15 for lines above 170 cm⁻¹, and mostly by up to 0.4 for those from 90 to 150, and none under 90 was compared. For a line near 90 cm⁻¹ that pressure softens fast, they were −5.9 and −4.4.", "Polar modes are taken at their transverse frequencies.", "Wavevectors q are in the reciprocal axes of the conventional cell.", "The values leave out spin–orbit coupling.", "The remaining notes are on the crystal's structure and ground state.", "The gap in r²SCAN+rVV10 is typically 20 to 30% too narrow, by our tests.", "With spin–orbit coupling a gap in r²SCAN+rVV10 is usually too narrow, so it needn't be nearer the real one than the gap without."], "caution": "Some of these results are doubtful; see the notes after them.", "structure": {"origin_choice": 2, "cell": {"a": 3.746, "b": 4.1, "c": 9.475}, "sites": [["Zr", "2a", 0.25, 0.25, 0.0902], ["N", "2b", 0.25, 0.75, 0.0246], ["I", "2b", 0.25, 0.75, 0.6668]], "relaxed_in": "r²SCAN+rVV10", "starting_structure": "a calculated one from the Materials Project"}, "values": {"highest_mode_slope_cm-1_per_GPa": 8.6, "highest_mode_gruneisen_parameter": 0.41, "least_gruneisen_parameter_of_modes_from_50_cm-1": 0.01, "modes": [{"frequency_cm-1": 40, "symmetry": "B3g", "allowed_in": "Raman", "gruneisen_parameter": null, "slope_cm-1_per_GPa": null, "kinetic_energy_and_motion": "I 100%"}, {"frequency_cm-1": 46, "symmetry": "B2u", "allowed_in": "infrared", "gruneisen_parameter": null, "slope_cm-1_per_GPa": null, "kinetic_energy_and_motion": "Zr 47%, I 45%"}, {"frequency_cm-1": 71, "symmetry": "B2g", "allowed_in": "Raman", "gruneisen_parameter": 2.1, "slope_cm-1_per_GPa": 5.1, "kinetic_energy_and_motion": "I 99%"}, {"frequency_cm-1": 96, "symmetry": "B3u", "allowed_in": "infrared", "gruneisen_parameter": 1.0, "slope_cm-1_per_GPa": 3.3, "kinetic_energy_and_motion": "Zr 51%, I 45%"}, {"frequency_cm-1": 113, "symmetry": "Ag", "allowed_in": "Raman", "gruneisen_parameter": 1.4, "slope_cm-1_per_GPa": 5.3, "kinetic_energy_and_motion": "I 93%"}, {"frequency_cm-1": 181, "symmetry": "B2g", "allowed_in": "Raman", "gruneisen_parameter": 0.4, "slope_cm-1_per_GPa": 2.4, "kinetic_energy_and_motion": "Zr 99%"}, {"frequency_cm-1": 184, "symmetry": "B1u", "allowed_in": "infrared", "gruneisen_parameter": 0.4, "slope_cm-1_per_GPa": 2.4, "kinetic_energy_and_motion": "Zr 48%, I 45%"}, {"frequency_cm-1": 199, "symmetry": "B3g", "allowed_in": "Raman", "gruneisen_parameter": 0.45, "slope_cm-1_per_GPa": 3.0, "kinetic_energy_and_motion": "Zr 100%"}, {"frequency_cm-1": 282, "symmetry": "Ag", "allowed_in": "Raman", "gruneisen_parameter": 0.33, "slope_cm-1_per_GPa": 3.1, "kinetic_energy_and_motion": "Zr 93%"}, {"frequency_cm-1": 361, "symmetry": "B3u", "allowed_in": "infrared", "gruneisen_parameter": 0.43, "slope_cm-1_per_GPa": 5.1, "kinetic_energy_and_motion": "N 90%; stretches Zr–N"}, {"frequency_cm-1": 412, "symmetry": "B2u", "allowed_in": "infrared", "gruneisen_parameter": 0.93, "slope_cm-1_per_GPa": 12.7, "kinetic_energy_and_motion": "N 87%; stretches Zr–N"}, {"frequency_cm-1": 412, "symmetry": "Ag", "allowed_in": "Raman", "gruneisen_parameter": 0.16, "slope_cm-1_per_GPa": 2.2, "kinetic_energy_and_motion": "N 99%"}, {"frequency_cm-1": 569, "symmetry": "B1u", "allowed_in": "infrared", "gruneisen_parameter": 0.01, "slope_cm-1_per_GPa": 0.2, "kinetic_energy_and_motion": "N 87%; stretches Zr–N"}, {"frequency_cm-1": 597, "symmetry": "B2g", "allowed_in": "Raman", "gruneisen_parameter": 0.27, "slope_cm-1_per_GPa": 5.3, "kinetic_energy_and_motion": "N 100%; stretches Zr–N"}, {"frequency_cm-1": 637, "symmetry": "B3g", "allowed_in": "Raman", "gruneisen_parameter": 0.41, "slope_cm-1_per_GPa": 8.6, "kinetic_energy_and_motion": "N 100%; stretches Zr–N"}], "bulk_modulus_GPa": 30, "percent_change_of_axes_for_1_percent_of_volume": {"a": 0.09, "b": 0.1, "c": 0.81}}, "ground_state": {"method": "r²SCAN+rVV10", "program": "dft", "energy_above_hull_meV_per_atom": 0, "magnetic_order": "none"}, "notes_on_the_results": {"notes": ["Its harmonic spectrum, by frozen waves, has a mode of 9i cm⁻¹ at q = (1/2, 0, 1/2), so the crystal may distort at 0 K, and all of this is for the undistorted structure."]}, "run_times": {"this_property": ["r²SCAN+rVV10 relaxation in a fixed cell, 6 runs (6 atoms, 252 k-points): from 7 s (4 steps) to 13 s (2 steps) on 16 vCPUs, summing to 56 s.", "r²SCAN+rVV10 finite-difference Γ-point phonons with their ground state, 3 runs (6 atoms, 100 k-points): 16 to 27 s each on 16 vCPUs, summing to 66 s.", "Together these used 33 vCPU-minutes."]}}